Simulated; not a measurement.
{"formula": "LiBa4Bi3O12", "space_group": "Im-3m", "property": "Bader charges", "method": {"name": "r²SCAN, with Bader's analysis of the density", "program": "our DFT code", "known_error": "In our tests on over 100 crystals, our DFT code's and VASP's mean charges of an element differed by 0.01 e in the median, and by about 0.3 e at most, in perchlorates, where our DFT code's match a calculation with all the electrons."}, "notes": ["Sites are numbered by element in the order of the structure's list, and are given only where an element's atoms differ by 0.05 e or more.", "A Bader charge is not an oxidation state: in a salt it's usually smaller, and in an alloy it also counts how the atoms share the space.", "Our own script averages the atoms' charges, and gives any maximum of the density on a bond between two like atoms of a non-metal or metalloid to those atoms.", "The values leave out spin–orbit coupling."], "values": {"mean_charges_e": {"Li": 0.93, "Ba": 1.61, "Bi": 2.58, "O": -1.26}, "charges_of_unlike_sites_e": {"O1": -1.31, "O2": -1.21}, "mean_basin_volumes_Å3": {"Li": 3.5, "Ba": 23.4, "Bi": 11.9, "O": 14.5}}, "structure": {"cell": {"a": 8.501}, "sites": [["Li", "2a", 0, 0, 0], ["Ba", "8c", 0.25, 0.25, 0.25], ["Bi", "6b", 0, 0.5, 0.5], ["O", "12d", 0.25, 0, 0.5], ["O", "12e", 0.2627, 0, 0]], "relaxed_in": "r²SCAN", "starting_structure": "a calculated one from the Materials Project"}, "ground_state": {"method": "r²SCAN", "program": "our DFT code", "energy_above_hull_meV_per_atom": 0, "magnetic_order": "none"}, "notes_on_the_results": {"notes": ["The remaining notes are on the crystal's structure and ground state.", "At its size, the gap in r²SCAN is typically 20 to 40% too narrow, by our tests, and can be under half the real one."]}, "run_times": {"this_property": ["Our DFT code, r²SCAN single point with Bader charges (20 atoms, 5×5×5 k-mesh): 33 s on 4 vCPUs (Intel Xeon)."]}}